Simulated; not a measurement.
{"formula": "MnNi7As2Te2", "space_group": "I4/mmm", "property": "electric field gradients and quadrupole couplings", "method": {"name": "r²SCAN", "program": "our DFT code", "known_error": "In our tests on 74 crystals, none a known magnet or with a U, 83 quadrupole couplings lay typically 10% from the measured ones, but small ones can be far off, and in four salts with nearly degenerate d orbitals Fe's Mössbauer splittings were mostly 1.6 to 3 times too large."}, "notes": ["The gradients are for atoms at rest. Vzz is the tensor's principal value of largest size. A coupling is the size of eQVzz/h, for the isotope's tabulated quadrupole moment Q (Stone, IAEA, INDC(NDS)-0833, 2021). A site's number counts its element's sites in the structure's order.", "Spin–orbit coupling is left out, which can move the gradients at and beside Te. In our tests it moved some heavy elements' by next to nothing, and Bi's in Bi₂Se₃ by over half.", "The gradients are those of the magnetic state, whose order, uneven filling of the orbitals or slight distortion can give a site a gradient or an asymmetry that the structure's symmetry forbids. Where it makes a site's atoms differ, the largest is given. An NQR line leaves out the hyperfine field of that order, which would split it.", "The remaining notes are on the crystal's structure and ground state.", "r²SCAN can give a metal moments that are too large, or that the real one lacks, and can choose the wrong order."], "caution": "Some of these results are doubtful; see the notes after them.", "structure": {"cell": {"a": 3.65, "c": 27.556}, "sites": [["Mn", "2a", 0, 0, 0], ["Ni", "2b", 0, 0, 0.5], ["Ni", "4e", 0, 0, 0.3009], ["Ni", "8g", 0, 0.5, 0.0635], ["As", "4e", 0, 0, 0.3855], ["Te", "4e", 0, 0, 0.2073]], "relaxed_in": "r²SCAN", "starting_structure": "a calculated one from the Alexandria database"}, "values": {"sites": {"Mn": {"Vzz_1e21_V_per_m2": -0.53, "asymmetry": 0.0, "isotope": "55Mn", "quadrupole_coupling_size_MHz": 4.23, "highest_NQR_line_MHz": 1.27}, "Ni1": {"Vzz_1e21_V_per_m2": -2.73, "asymmetry": 0.0, "isotope": "61Ni", "quadrupole_coupling_size_MHz": 10.7, "highest_NQR_line_MHz": 5.36}, "Ni2": {"Vzz_1e21_V_per_m2": -0.18, "asymmetry": 0.0, "isotope": "61Ni", "quadrupole_coupling_size_MHz": 0.723, "highest_NQR_line_MHz": 0.362}, "Ni3": {"Vzz_1e21_V_per_m2": -1.38, "asymmetry": 0.56, "isotope": "61Ni", "quadrupole_coupling_size_MHz": 5.42, "highest_NQR_line_MHz": 2.85}, "As": {"Vzz_1e21_V_per_m2": -5.73, "asymmetry": 0.0, "Vzz_axis": "along c (towards a neighbouring Ni)", "isotope": "75As", "quadrupole_coupling_size_MHz": 43.1, "highest_NQR_line_MHz": 21.5}, "Te": {"Vzz_1e21_V_per_m2": -1.83, "asymmetry": 0.0}}}, "ground_state": {"method": "r²SCAN", "program": "our DFT code", "energy_above_hull_meV_per_atom": 81, "magnetic_order": "ferromagnetic"}, "notes_on_the_results": {"notes": ["By Löwdin's projections, As's p orbital along the axis of Vzz holds 1.29 electrons, and the two across it 1.21 each on average. These counts move charge from anions to cations, so they compare only between sites with like neighbours, and to about 0.03 electron. In our tests an imbalance of under 0.2 electron followed the gradient poorly.", "The gradient at Ni1, Ni2 and Ni3 is less sure than the known error says. In our repeats of gradients over 0.3 × 10²¹ V/m² that passed our other checks, our DFT code's and VASP's sizes differed by over a quarter at 17 of 48 sites of Ni and 12 of 44 of Ir, against 4% of all others.", "At Mn, Ni1, Ni2, Ni3 and Te, a coarser mesh of k-points may change the gradient by up to a quarter, or by 0.04 × 10²¹ V/m² where it is small."]}, "run_times": {"this_property": ["Our DFT code, r²SCAN single point with electric field gradients, 2 runs (12 atoms, spin-polarised): 58 s (484 k-points) and 74 s (1,323 k-points) on 16 vCPUs (Intel Xeon).", "Our DFT code, r²SCAN single point (12 atoms, 484 k-points, spin-polarised): 77 s on 16 vCPUs (Intel Xeon).", "Together these used 56 vCPU-minutes."]}}